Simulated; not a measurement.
{"subject": "Diffusion of one Cu adatom on one layer of pseudomorphic Ru on Mo(110)", "series": ["Adatoms on one layer of pseudomorphic Ru on Mo(110), in which the adatom changes", "Cu adatoms on Mo(110), with a pseudomorphic cap beneath them, in which the cap changes"], "substrate": "The cell has Mo₄₈Ru₁₆ and one adatom, in 10.89 × 10.89 Å at 109°, and is 22.2 Å high. It was cut from the bcc crystal (a = 3.143 Å in r²SCAN+rVV10), with close-packed rows along x, and its lowest 32 atoms are held. The added element's arrangement is a chosen model, begun on the sites that continue the metal's own stacking, and wasn't compared with others, such as mixed, clustered or misfitted ones. The clean slab was relaxed in each semilocal method, also from one random shake, which found nothing lower by over 0.02 eV. No other reconstruction was tried, whatever the real face does.", "method": {"r²SCAN+rVV10": "Plane-wave PAW in the DFT code, with a cutoff of 450 eV (the middle of a smooth one), 3 × 3 k-points centred on Γ, Gaussian smearing of 0.15 eV extrapolated to zero, and a dipole correction. Sites and saddles were run without spin, unless a test of each found a lower magnetic state. Each site and saddle is converged to 0.03 eV/Å on DFT's own forces, and each saddle's DFT curvature along its path is negative or nearly zero, unless a doubt says otherwise. Forces had an SCF tolerance of 1e-6 eV an atom, which is looser than the default. Each energy had the default, and the program's search for lower electronic states.", "PBEsol": "Converged in the same way at its own lattice constant (-0.4%), with a cutoff of 420 eV. r²SCAN+rVV10's points didn't give its barriers, so it had a search of its own, from those paths.", "RPBE": "Converged in the same way at its own lattice constant (+1.0%), with a cutoff of 420 eV. r²SCAN+rVV10's points didn't give its barriers, so it had a search of its own, from those paths.", "search": "The learned potential PET-MAD-S v1.6.0, corrected to this case's 246 r²SCAN+rVV10 points, proposed the structures. From 13 unlike places it found 11 sites and traced 43 paths between sites, and 4 exchanges with one surface atom, of which DFT followed the lowest if it came within about 0.6 eV of the hops. Every energy here is DFT's, but which sites a saddle joins, and the stability of each point in other directions, rest on that corrected potential.", "left_out": "The energies have no zero-point or thermal part, and no spin–orbit coupling. The cell is neutral, and the surface has no defects but those named."}, "known_errors": ["No measurement on a strained, capped, alloyed or partly covered metal was compared. Against 87 measured barriers on flat faces, mostly of metals, r²SCAN+rVV10's median error is 26% (0.08 eV), more often too high than too low, which misses our mark of 20%. Between cases that share an adatom or a substrate and differ by over 0.1 eV, it has the right order in 169 of 186 pairs, with a mean error of 47% of the mean difference. The measurements have errors too, and those of different laboratories sometimes differ severalfold. On the 67 that all three have, the median errors are 25% in r²SCAN+rVV10, 26% in PBEsol and 19% in RPBE.", "Against 26 measured adsorption energies of metal atoms, nearly all on metals, r²SCAN+rVV10's median error is 26% (0.53 eV; always guessing the measured median gives 15%), and it binds too strongly in 21. That misses our mark of 10%.", "A harder search from other starts, begun on another potential, was made for 24 random cases of this sort. It changed none of 31 barriers by over 0.03 eV, and 2 more had a value in only one of the searches. Rearranged structures are only met by chance, and it met one over 0.1 eV below the usual search's lowest in 1 of those cases. In one its lowest site was 1.6 eV (20%) higher.", "In 15 random cases on flat metals, two more layers with a finer k-mesh and more vacuum changed barriers by a mean of 0.01 eV (2% of their mean size) and at most 0.03 eV, and adsorption energies by a mean of 0.04 eV (1% or less of their mean size) and at most 0.14 eV. In 1 case the larger cell gave no barrier. In one more the two cells' lowest sites were unlike structures, 2.8 eV apart.", "In 11 random cases on flat metals, a wider cell changed barriers by a mean of 0.01 eV (3% of their mean size) and at most 0.07 eV, and adsorption energies by a mean of 0.04 eV (1% of their mean size) and at most 0.11 eV. In one more the two cells' lowest sites were unlike structures, 1.1 eV apart."], "meanings": "An adsorption energy is from the clean slab and the free atom, and is negative where the atom binds. A barrier for hopping is the highest saddle on the lowest route that was found from the adatom's lowest site to a copy of it, less that site's energy. A structure counts as rearranged, and not as a site, if an atom of the slab has left its place, or if the adatom lies over 2 Å below where it would touch the slab from above (by covalent radii). In an exchange the adatom takes a surface atom's place, and that atom becomes the adatom. Its barrier also counts from the lowest site.", "doubts": ["Some of these results are doubtful; see the notes after them."], "energies_eV": {"barrier for hopping, in the easiest direction": {"r²SCAN+rVV10": 0.614, "PBEsol": 0.591}, "barrier for exchange with a surface atom": {"RPBE": 0.953}, "adsorption energy": {"r²SCAN+rVV10": -3.658, "PBEsol": -3.65, "RPBE": -2.724}}, "not_found": ["The barrier for exchange with a surface atom isn't given in r²SCAN+rVV10, as r²SCAN+rVV10's lowest route slides a whole endless row of the surface, which only so small a cell allows. That route's top lies 0.81 eV above the site.", "The barrier for exchange with a surface atom isn't given in PBEsol, as PBEsol's lowest route slides a whole endless row of the surface, which only so small a cell allows. That route's top lies 0.93 eV above the site.", "The barrier for hopping in the easiest direction isn't given in RPBE, as a structure that it uses has a whole endless row of the surface slid along, which only so small a cell allows.", "The barrier for hopping in any other direction isn't given in r²SCAN+rVV10, PBEsol and RPBE, as a structure that it uses has a whole endless row of the surface slid along, which only so small a cell allows."], "agreement_between_methods": ["The barrier for hopping spans 0.023 eV among these 2 methods, or 4% of their mean size.", "The adsorption energy spans 0.934 eV among these 3 methods, or 28% of their mean size.", "They agree on the sign of each energy that more than one of them gives."], "rates_per_second": {"about": "At 25, 100, 250 and 400 °C, for crossing one copy of that saddle from the site that its barrier counts from, by transition-state theory with no tunnelling or recrossing. Every method takes r²SCAN+rVV10's prefactors, which treat the adatom alone, on a held slab, as a quantum harmonic oscillator. The prefactors haven't been checked against measurements, and an error of 0.1 eV in a barrier changes a rate 49-fold at 25 °C and 5.6-fold at 400 °C.", "hopping, in the easiest direction": {"prefactor": "3.9e12, 3.9e12, 3.9e12, 3.9e12 (from vibrations of 3.3, 4.7 and 4.8 THz at the site, and 3.5 and 5.4 THz across the saddle)", "r²SCAN+rVV10": "1.6e2, 2.0e4, 4.7e6, 9.8e7", "PBEsol": "4.0e2, 4.0e4, 7.8e6, 1.5e8", "fastest_over_slowest": "2.4, 2, 1.7, 1.5"}, "exchange with a surface atom": {"prefactor": "3.9e12, 3.9e12, 3.9e12, 3.9e12 (assumed to be that for hopping in the easiest direction, so these rates may be tenfold off or more)", "RPBE": "3.0e-4, 5.2e-1, 2.5e3, 2.8e5"}}, "routes_in_r²SCAN+rVV10": {"barrier for hopping, in the easiest direction": "The route runs along [001]. On the corrected potential the route has 7 moves, of 0.3, 1.9, 1.9, 0.3, 1.9, 1.9 and 0.3 Å, and advances by (-3.6, -5.1) Å."}, "sites_and_saddles_in_r²SCAN+rVV10": {"lowest site": {"place": "1.3 Å from a short bridge", "nearest_neighbours_A": "2 Ru at 2.45, 1 Ru at 2.54, 1 Ru at 2.68", "height_over_the_clean_slab's_outermost_atom_A": 1.54, "most_displaced_atom_of_the_slab": "Ru, by 0.16 Å", "adatom's_Bader_charge_e": -0.02, "adatom's_Hirshfeld_moment_muB": 0.0, "change_in_the_work_function_eV": -0.04, "atoms_around_the_adatom_A": "Cu 0.00 0.00 0.00; Ru 1.03 1.66 -1.49; Ru -1.22 -1.52 -1.49; Ru 1.67 -1.18 -1.50; Ru -1.78 1.26 -1.56; Mo 0.36 -0.25 -3.44; Ru 3.65 1.23 -1.60; Ru 0.05 -3.85 -1.60"}, "saddle of the hop in the easiest direction": {"energy_over_the_lowest_site_eV": 0.614, "place": "0.3 Å from a short bridge", "nearest_neighbours_A": "1 Ru at 2.43, 1 Ru at 2.45", "height_over_the_clean_slab's_outermost_atom_A": 1.9, "most_displaced_atom_of_the_slab": "Ru, by 0.44 Å", "adatom's_Bader_charge_e": -0.01, "adatom's_Hirshfeld_moment_muB": 0.0, "change_in_the_work_function_eV": -0.1, "adatom's_rough_share_of_the_motion_along_the_path": 0.96, "atoms_around_the_adatom_A": "Cu 0.00 0.00 0.00; Ru 1.45 0.06 -1.94; Ru -1.49 0.29 -1.92; Ru -0.75 -2.34 -1.85; Ru 0.10 2.46 -1.86; Ru 1.92 -2.61 -1.89; Mo -0.14 1.11 -3.91; Mo 0.69 -1.46 -3.87"}, "saddle of the hop in another direction, whose barrier isn't given": {"energy_over_the_lowest_site_eV": 0.647, "place": "0.9 Å from a short bridge", "nearest_neighbours_A": "2 Ru at 2.50, 1 Ru at 2.51", "height_over_the_clean_slab's_outermost_atom_A": 1.86, "most_displaced_atom_of_the_slab": "Ru, by 0.52 Å", "adatom's_Bader_charge_e": -0.01, "adatom's_Hirshfeld_moment_muB": 0.0, "change_in_the_work_function_eV": -0.1, "adatom's_rough_share_of_the_motion_along_the_path": 0.07, "atoms_around_the_adatom_A": "Cu 0.00 0.00 0.00; Ru -1.52 -0.72 -1.85; Ru 0.32 1.59 -1.90; Ru 1.23 -1.12 -1.88; Ru -2.40 1.84 -1.88; Ru -0.63 -3.28 -1.88; Mo -0.16 0.03 -3.84; Ru 3.05 1.93 -1.86"}, "saddle of the exchange, whose barrier isn't given": {"energy_over_the_lowest_site_eV": 0.806, "nearest_neighbours_A": "1 Mo at 2.56, 1 Ru at 2.59, 1 Ru at 2.70, 2 Ru at 2.72, 1 Mo at 2.78, 1 Ru at 2.79, 1 Mo at 2.86, 1 Ru at 2.94", "height_over_the_clean_slab's_outermost_atom_A": 0.12, "most_displaced_atom_of_the_slab": "Ru, by 2.03 Å, with its neighbours 1 Ru at 2.29, 1 Ru at 2.33, 1 Ru at 2.44, 1 Cu at 2.59, 1 Mo at 2.79 Å", "adatom's_Bader_charge_e": -0.1, "adatom's_Hirshfeld_moment_muB": 0.01, "cell's_moment_muB": 0.71, "change_in_the_work_function_eV": 0.23, "adatom's_rough_share_of_the_motion_along_the_path": 0.0, "atoms_around_the_adatom_A": "Cu 0.00 0.00 0.00; Mo 1.16 0.74 -2.16; Ru -1.67 -1.90 0.55; Ru 2.68 -0.25 -0.18; Ru -1.22 2.42 -0.16; Ru -2.71 0.21 -0.10; Mo -1.58 0.76 -2.16; Ru 1.57 2.31 -0.15; Mo -0.77 -1.80 -2.09; Ru 0.33 -2.92 -0.04; Mo 1.95 -1.84 -2.09; Mo 0.17 3.29 -2.15; Ru 2.73 -3.07 0.06"}, "end of the exchange": {"nearest_neighbours_A": "1 Mo at 2.55, 1 Ru at 2.57, 2 Ru at 2.67, 1 Ru at 2.72, 1 Mo at 2.82, 1 Mo at 2.83, 1 Ru at 2.86, 1 Ru at 2.87", "height_over_the_clean_slab's_outermost_atom_A": 0.11, "most_displaced_atom_of_the_slab": "Ru, by 2.13 Å, with its neighbours 1 Ru at 2.34, 1 Ru at 2.35, 1 Ru at 2.49, 1 Cu at 2.57 Å", "place": "in the place of the atom that it pushed out", "adatom's_Bader_charge_e": -0.11, "adatom's_Hirshfeld_moment_muB": 0.01, "cell's_moment_muB": 1.2, "change_in_the_work_function_eV": 0.07, "atoms_around_the_adatom_A": "Cu 0.00 0.00 0.00; Mo 1.11 0.85 -2.13; Ru -1.46 -1.81 1.10; Ru -2.67 0.03 -0.07; Ru 2.67 -0.12 -0.17; Ru -1.24 2.41 -0.15; Mo -1.64 0.83 -2.14; Mo -0.83 -1.71 -2.10; Ru 1.53 2.42 -0.12; Ru 0.30 -2.86 -0.03; Mo 1.88 -1.74 -2.07; Mo 0.12 3.38 -2.14; Ru 2.75 -2.97 0.02"}, "other site 1": {"energy_over_the_lowest_site_eV": 0.0, "place": "a short bridge", "nearest_neighbours_A": "2 Ru at 2.46, 1 Ru at 2.54, 1 Ru at 2.68", "height_over_the_clean_slab's_outermost_atom_A": 1.54, "most_displaced_atom_of_the_slab": "Ru, by 0.61 Å", "adatom's_Bader_charge_e": -0.02, "adatom's_Hirshfeld_moment_muB": 0.0, "change_in_the_work_function_eV": -0.04, "atoms_around_the_adatom_A": "Cu 0.00 0.00 0.00; Ru 1.03 1.66 -1.49; Ru -1.22 -1.52 -1.49; Ru 1.67 -1.18 -1.51; Ru -1.77 1.25 -1.56; Mo 0.36 -0.26 -3.45; Ru 3.65 1.24 -1.60; Ru 0.05 -3.86 -1.60"}, "other site 2": {"energy_over_the_lowest_site_eV": 0.056, "nearest_neighbours_A": "1 Ru at 2.45, 1 Ru at 2.48, 1 Ru at 2.52, 1 Ru at 2.55", "height_over_the_clean_slab's_outermost_atom_A": 1.43, "most_displaced_atom_of_the_slab": "Ru, by 0.87 Å", "adatom's_Bader_charge_e": -0.04, "adatom's_Hirshfeld_moment_muB": 0.0, "change_in_the_work_function_eV": 0.09, "atoms_around_the_adatom_A": "Cu 0.00 0.00 0.00; Ru 0.93 1.86 -1.30; Ru 1.88 -0.95 -1.32; Ru -1.01 -1.82 -1.42; Ru -1.99 0.76 -1.40; Mo 0.45 -0.53 -3.32; Mo -0.47 2.04 -3.33; Ru 3.50 1.17 -1.44; Ru -3.61 -1.40 -1.44; Mo -2.24 -0.58 -3.46"}, "other site 3": {"energy_over_the_lowest_site_eV": 0.056, "nearest_neighbours_A": "1 Ru at 2.45, 1 Ru at 2.48, 1 Ru at 2.52, 1 Ru at 2.55", "height_over_the_clean_slab's_outermost_atom_A": 1.42, "most_displaced_atom_of_the_slab": "Ru, by 0.97 Å, with its neighbours 1 Cu at 2.45, 1 Mo at 2.47, 1 Mo at 2.56, 1 Ru at 2.60, 2 Ru at 2.66 Å", "adatom's_Bader_charge_e": -0.04, "adatom's_Hirshfeld_moment_muB": 0.0, "change_in_the_work_function_eV": 0.1, "atoms_around_the_adatom_A": "Cu 0.00 0.00 0.00; Ru 0.93 1.86 -1.30; Ru 1.88 -0.96 -1.31; Ru -0.99 -1.83 -1.42; Ru -2.00 0.76 -1.39; Mo 0.45 -0.54 -3.32; Mo -0.47 2.03 -3.33; Ru 3.49 1.16 -1.43; Ru -3.60 -1.41 -1.44; Mo -2.23 -0.59 -3.45"}}, "in_the_other_searches": {"PBEsol": {"lowest site": {"place": "1.3 Å from a short bridge", "nearest_neighbours_A": "2 Ru at 2.45, 1 Ru at 2.54, 1 Ru at 2.67", "size_of_the_adatom's_moment_muB": 0.0}, "saddle of the easiest hop": {"place": "0.3 Å from a short bridge", "nearest_neighbours_A": "1 Ru at 2.43, 1 Ru at 2.45", "size_of_the_adatom's_moment_muB": 0.0}}, "RPBE": {"lowest site": {"place": "a short bridge", "nearest_neighbours_A": "2 Ru at 2.53, 1 Ru at 2.61, 1 Ru at 2.76", "size_of_the_adatom's_moment_muB": 0.0}, "saddle of the easiest hop": {"place": "a threefold site", "nearest_neighbours_A": "3 Ru at 2.58", "size_of_the_adatom's_moment_muB": 0.0}}}, "clean_surface": {"work_function_eV": {"r²SCAN+rVV10": 4.5, "PBEsol": 4.57, "RPBE": 4.26}, "top_layer's_d_band_centre_from_the_Fermi_level_eV": {"r²SCAN+rVV10": {"Ru": -1.28}}}, "free_atom": {"moment_muB": {"r²SCAN+rVV10": 1.0, "PBEsol": 1.0, "RPBE": 1.0}}, "notes_on_the_results": {"doubts": ["At the saddle of the hop in another direction an atom far from the adatom has moved by 0.4 Å, so its energy probably depends on the cell's size.", "At the other site 2 an atom far from the adatom has moved by 0.4 Å, so its energy probably depends on the cell's size."]}, "run_times": ["r²SCAN+rVV10 relaxation of a bulk metal in the DFT code (1 atoms): 9 s on 8 vCPUs (AMD EPYC).", "r²SCAN+rVV10 relaxation of a clean slab (64 atoms): 2,181 s on 16 vCPUs (AMD EPYC).", "search for sites and paths on the learned potential PET-MAD-S v1.6.0 (65 atoms): 3,451 s on 8 vCPUs (AMD EPYC).", "r²SCAN+rVV10 single points that steer the search in the DFT code, 25 runs (65 atoms): 35 to 620 s each on 16 vCPUs (AMD EPYC, AMD EPYC 9755, Intel Xeon).", "search for sites and paths on the learned potential PET-MAD-S v1.6.0, corrected to the DFT points so far, 58 runs (65 atoms): 548 to 4,165 s each on 16 vCPUs (AMD EPYC, Intel Xeon).", "r²SCAN+rVV10 points that settle a minimum, and its search for lower states, in the DFT code, 12 runs (65 atoms): 451 to 2,216 s each on 16 vCPUs (AMD EPYC, AMD EPYC 9755, Intel Xeon, Intel Xeon 6975P-C).", "r²SCAN+rVV10 points that settle a saddle, and its search for lower states, in the DFT code, 18 runs (65 atoms): 331 to 2,081 s each on 16 vCPUs (AMD EPYC, AMD EPYC 9755, Intel Xeon).", "r²SCAN+rVV10 single point of a clean slab, with the search for lower states, in the DFT code (64 atoms): 449 s on 16 vCPUs (AMD EPYC).", "r²SCAN+rVV10 states of a free atom in the DFT code (1 atoms): 31 s on 8 vCPUs (AMD EPYC).", "r²SCAN+rVV10 single points for the adatom's vibrations in the DFT code, 2 runs (65 atoms): 400 to 456 s each on 16 vCPUs (AMD EPYC 9755, Intel Xeon).", "PBEsol relaxation of a bulk metal in the DFT code (1 atoms): 7 s on 8 vCPUs (AMD EPYC).", "PBEsol relaxation of a clean slab, 2 runs (64 atoms): 27 to 197 s each on 16 vCPUs (AMD EPYC).", "PBEsol single point of a clean slab, with the search for lower states, in the DFT code (64 atoms): 321 s on 16 vCPUs (AMD EPYC).", "PBEsol states of a free atom in the DFT code (1 atoms): 11 s on 8 vCPUs (AMD EPYC).", "PBEsol points that settle a saddle, and its search for lower states, in the DFT code, 15 runs (65 atoms): 317 to 1,059 s each on 16 vCPUs (AMD EPYC, AMD EPYC 9755, Intel Xeon, Intel Xeon 6975P-C).", "PBEsol points that settle a minimum, and its search for lower states, in the DFT code, 8 runs (65 atoms): 311 to 876 s each on 16 vCPUs (AMD EPYC, AMD EPYC 9755, Intel Xeon).", "PBEsol single points that steer the search in the DFT code, 13 runs (65 atoms): 86 to 439 s each on 16 vCPUs (AMD EPYC, AMD EPYC 9755, Intel Xeon, Intel Xeon 6975P-C, Intel Xeon Platinum 8375C).", "RPBE relaxation of a bulk metal in the DFT code (1 atoms): 7 s on 8 vCPUs (AMD EPYC).", "RPBE relaxation of a clean slab, 2 runs (64 atoms): 29 to 216 s each on 16 vCPUs (AMD EPYC).", "RPBE single point of a clean slab, with the search for lower states, in the DFT code (64 atoms): 323 s on 16 vCPUs (AMD EPYC).", "RPBE states of a free atom in the DFT code (1 atoms): 11 s on 8 vCPUs (AMD EPYC).", "RPBE points that settle a saddle, and its search for lower states, in the DFT code, 11 runs (65 atoms): 275 to 1,342 s each on 16 vCPUs (AMD EPYC, AMD EPYC 9755, Intel Xeon, Intel Xeon 6975P-C, Intel Xeon Platinum 8259CL, Intel Xeon Platinum 8488C).", "RPBE points that settle a minimum, and its search for lower states, in the DFT code, 10 runs (65 atoms): 293 to 652 s each on 16 vCPUs (AMD EPYC, AMD EPYC 9755, Intel Xeon, Intel Xeon 6975P-C).", "RPBE single points that steer the search in the DFT code, 19 runs (65 atoms): 66 to 539 s each on 16 vCPUs (AMD EPYC, AMD EPYC 9755, Intel Xeon, Intel Xeon 6975P-C).", "r²SCAN+rVV10 points that settle a saddle, and its search for lower states, in the DFT code (65 atoms): 51 s on one H100.", "r²SCAN+rVV10 single points for the adatom's vibrations in the DFT code, 2 runs (65 atoms): 24 to 31 s each on one H100.", "PBEsol points that settle a saddle, and its search for lower states, in the DFT code, 12 runs (65 atoms): 44 to 124 s each on one H100.", "PBEsol single points that steer the search in the DFT code, 12 runs (65 atoms): 8 to 26 s each on one H100.", "PBEsol points that settle a minimum, and its search for lower states, in the DFT code, 5 runs (65 atoms): 41 to 72 s each on one H100.", "RPBE points that settle a saddle, and its search for lower states, in the DFT code, 15 runs (65 atoms): 22 to 68 s each on one H100.", "RPBE single points that steer the search in the DFT code, 13 runs (65 atoms): 9 to 28 s each on one H100.", "RPBE points that settle a minimum, and its search for lower states, in the DFT code, 9 runs (65 atoms): 38 to 56 s each on one H100."]}